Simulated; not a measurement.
{"formula": "CrSCl", "space_group": "Pmmn", "property": "one free layer's structure and bands, and the energy to peel it off the crystal", "method": {"name": "r²SCAN+rVV10, with HSE06 for the gap that is marked so", "program": "dft", "known_error": "Layers with moments or a Hubbard U are all but untested against measurement, and in our tests of r²SCAN+rVV10 on others its exfoliation energies lay within the wide scatter of measurements for three crystals and 35% under the one measurement for a fourth, the gaps of 11 monolayers were on average a fifth narrower than tunnelling spectra give on a substrate (which itself narrows them), and the ionisation energies of three dichalcogenides were within 0.15 eV of the usual values on a substrate, so that with the narrow gaps their affinities came out 0.4 to 0.6 eV too large, while wide-gap BN's ionisation energy was 1.5 eV too small. Those tests were all without HSE06."}, "notes": ["X lies along the layer's a, and Y along its b.", "The layer's values leave out spin–orbit coupling.", "The free layer keeps the order of spins that it has within the crystal, and no other was tried.", "The shortest contact between the crystal's layers is Cl–Cl.", "The layer was relaxed with about 14 Å of vacuum between its images, keeping its symmetry, and wasn't tested for distortions or unstable vibrations. Its cell is converged to about 0.3% by its stress, with any steps made between relaxations in fixed cells.", "The space group and the ground state are the bulk crystal's, as are the sizes of the errors in the later notes, though their warnings about the method hold for the layer too.", "The remaining notes are on the crystal's structure and ground state.", "Without a U, the gap in r²SCAN+rVV10 of a compound with moments on an open d shell can be several times too narrow.", "r²SCAN+rVV10 can choose the wrong magnetic order, or give one to a crystal that really has none."], "caution": "Some of these results are doubtful; see the notes after them.", "structure": {"free_layer": {"layer_group_in_its_standard_setting": "pmmn", "cell": {"a": 3.423, "b": 4.752, "gamma": 90.0}, "columns": ["element", "x", "y", "height_Å", "moment_within_its_sphere_μB"], "atoms": [["Cr", 0.75, 0.75, -1.028, 2.75], ["Cr", 0.25, 0.25, 1.028, 2.75], ["S", 0.75, 0.25, -0.62, -0.11], ["S", 0.25, 0.75, 0.62, -0.11], ["Cl", 0.25, 0.75, -2.66, 0.02], ["Cl", 0.75, 0.25, 2.66, 0.02]], "relaxed_in": "r²SCAN+rVV10"}, "bulk_crystal": {"origin_choice": 2, "cell": {"a": 3.433, "b": 4.764, "c": 7.311}, "sites": [["Cr", "2a", 0.25, 0.25, 0.1393], ["S", "2b", 0.25, 0.75, 0.0858], ["Cl", "2b", 0.25, 0.75, 0.6389]], "relaxed_in": "r²SCAN+rVV10", "starting_structure": "a calculated one, made by putting other elements into a structure from the Materials Project or the Crystallography Open Database and relaxing it with the learned potential PET-OMat"}}, "values": {"exfoliation_energy_meV_per_Å2": 15.9, "exfoliation_energy_meV_per_atom": 43, "layer_band_gap_eV": 1.21, "layer_gap_is_direct": null, "layer_least_direct_gap_within_one_spin_eV": 1.22, "layer_least_direct_gap_at": "Γ", "layer_band_gap_hse06_eV": 2.08, "layer_ionisation_energy_eV": 6.89, "layer_electron_affinity_eV": 5.68, "layer_magnetic_order": "ferromagnetic", "layer_net_moment_μB_per_formula_unit": 3.0, "layer_thickness_between_outermost_nuclei_Å": 5.32, "layer_strain_when_freed_percent": -0.3, "layer_spacing_in_the_crystal_Å": 7.31, "shortest_contact_between_layers_Å": 3.57}, "ground_state": {"method": "r²SCAN+rVV10", "program": "dft", "energy_above_hull_meV_per_atom": 0, "magnetic_order": "ferromagnetic", "kind_of_order_is_decided_in_this_method": false}, "notes_on_the_results": {"notes": ["The layer's gap comes out indirect, with its valence top at Γ and its conduction bottom at a point 0.9 of the way from Γ to X, but by under 0.1 eV, too little for the method to settle.", "In HSE06, by the DFT code, at the same positions and without spin–orbit coupling, the layer's gap is 2.08 eV. The crystal's gap in HSE06 is 1.88 eV.", "The remaining notes are on the crystal's structure and ground state.", "The magnetic order is undecided, since the lowest states are too close to rank with confidence.", "The gap depends on the order: in r²SCAN+rVV10 and on the same k-points, another state, with opposed spins and no net moment, has a gap that is 0.16 eV wider."]}, "run_times": {"this_property": ["r²SCAN+rVV10 single point, 3 runs (6 atoms, spin-polarised): from 8 s (35 k-points, cell with vacuum) to 23 s (315 k-points) on 4 vCPUs, summing to 43 s.", "r²SCAN+rVV10 single point, 2 runs (6 atoms, 315 k-points, spin-polarised): 6 to 8 s each on 16 vCPUs (AMD EPYC).", "r²SCAN+rVV10 relaxation in a fixed cell, 4 runs (6 atoms, 63 k-points, spin-polarised, cell with vacuum, 4 steps): 7 to 18 s each on 16 vCPUs, summing to 42 s.", "r²SCAN+rVV10 single point with band energies (6 atoms, 35 k-points, bands at 65 k-points, spin-polarised, cell with vacuum): 10 s on 16 vCPUs (AMD EPYC).", "r²SCAN+rVV10 single point with band energies, 2 runs (6 atoms, 35 k-points, spin-polarised, cell with vacuum): 11 s (bands at 19 k-points) and 30 s (bands at 6 k-points) on 4 vCPUs.", "HSE06 single point with band energies, 2 runs (6 atoms, spin-polarised): 17 s (64 k-points, bands at 2 k-points) and 19 s (30 k-points, bands at 8 k-points) on 16 vCPUs.", "Together these used 33 vCPU-minutes."]}}